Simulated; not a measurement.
{"formula": "HfSe3", "space_group": "P2_1/m", "property": "point defect", "of": {"defect": "As on Se's site", "site": ["Se", "2e", 0.6117, 0.25, 0.8307]}, "method": {"name": "HSE06 supercell at one k-point, with the atoms held where r²SCAN+rVV10 left them after a search in PBEsol, and corrected for its size", "program": "VASP 6.6.1, with our DFT code for the band gap and the permittivities, and pydefect 0.10.1 for the correction", "known_error": "Only two deep acceptors' levels were checked, which were 0.06 and 0.13 eV deeper than measured."}, "notes": ["Charges from +3 to −1 were calculated, in a supercell of 48 atoms whose images lie 10.3 Å apart. There, at one mean-value k-point, away from Γ, VASP relaxed 17 defect structures with PBEsol, and then, with r²SCAN+rVV10, the best at each charge that the defect held. A relaxation stops, often at its first step in the second functional, once it is predicted to gain under 4 meV more in the first or 8 meV in the second, and that gain is counted. One that runs out of steps may have up to 50 meV left. The size correction (after Kumagai and Oba) uses a static permittivity of 6.7 to 16.5 by axis. Of three sites it is on the one that is lowest at a charge of −1, by 0.01 and 0.71 eV in PBEsol. Its other charges were started only there, and on another site its levels may differ.", "Only the nearest neighbours are listed, so longer bonds may be left out.", "The remaining notes are on the crystal's structure and ground state.", "With spin–orbit coupling a gap in r²SCAN+rVV10 is usually too narrow, so it needn't be nearer the real one than the gap without."], "caution": "The crystal's structure or ground state is in some doubt; see the notes after the results.", "structure": {"cell": {"a": 5.404, "b": 3.726, "c": 9.464, "beta": 97.66}, "sites": [["Hf", "2e", 0.214, 0.25, 0.3435], ["Se", "2e", 0.047, 0.25, 0.8259], ["Se", "2e", 0.6117, 0.25, 0.8307], ["Se", "2e", 0.7372, 0.25, 0.4469]], "relaxed_in": "r²SCAN+rVV10", "starting_structure": "a calculated one from the Materials Project"}, "values": {"host_band_gap_eV": 0.94, "stable_charges": [1, 0, -1], "transition_levels": [{"charges": "+1/0", "above_valence_band_eV": 0.14, "below_conduction_band_eV": 0.8}, {"charges": "0/-1", "above_valence_band_eV": 0.57, "below_conduction_band_eV": 0.37}]}, "ground_state": {"method": "r²SCAN+rVV10", "program": "our DFT code", "energy_above_hull_meV_per_atom": 0, "magnetic_order": "none"}, "notes_on_the_results": {"notes": ["VASP then ran HSE06 on five of the defect's structures and on the perfect cell, with the atoms held. Those are the states that were stable in r²SCAN or might become so, and the hybrid hasn't tested any other charge. The valence-band top is the perfect cell's highest level, moved by r²SCAN's step from its k-point to the true top, and the gap of 0.9 eV is HSE06's by our DFT code. These values leave out spin–orbit coupling, which narrows the ground state's gap by 0.11 eV.", "As the Fermi level rises through the gap, the defect's charge goes from +1 to 0, then −1. (+1/0) lies 0.14 eV above the valence-band top and 0.80 eV below the conduction-band bottom. (0/−1) lies 0.57 eV above the valence-band top and 0.37 eV below the conduction-band bottom.", "Counting from the valence-band top, the study from r²SCAN+rVV10's energies, in the same gap, has (+1/0) at 0.05 eV; (0/−1) at 0.52 eV.", "At a charge of −1, it has 2 Se at 2.46 to 2.93 Å and 2 Hf at 2.69 Å, where Se had 2 Se at 2.36 to 3.05 Å and 2 Hf at 2.74 Å. At a charge of 0, with one unpaired electron and 48% of the atoms' spin on one As, it has 1 Se at 2.41 Å and 2 Hf at 2.76 Å, where Se had 1 Se at 2.36 Å and 2 Hf at 2.74 Å. At a charge of +1, it has 2 Se at 2.39 to 2.61 Å and 1 Hf at 2.87 Å, where Se had 1 Se at 2.36 Å and 2 Hf at 2.74 Å, and lies 0.5 Å off the site, and one Se atom has moved 0.8 Å towards the defect's site.", "The remaining notes are on the crystal's structure and ground state.", "At its size, the gap in r²SCAN+rVV10 is typically 20 to 40% too narrow, by our tests, and can be under half the real one."]}, "run_times": {"this_property": ["Our DFT code, r²SCAN single point, 2 runs (8 atoms): 7 s (48 k-points) and 14 s (210 k-points) on 4 vCPUs (AMD EPYC).", "Our DFT code, r²SCAN single point with band energies (8 atoms, 126 k-points, bands at 191 k-points): 7 s on 16 vCPUs (AMD EPYC).", "Our DFT code, r²SCAN single point with band energies, 3 runs (8 atoms): from 10 s (126 k-points, bands at 19 k-points) to 12 s (126 k-points, bands at 24 k-points) on 4 vCPUs (AMD EPYC), summing to 33 s.", "Our DFT code, HSE06 single point with band energies (8 atoms, 80 k-points, bands at 4 k-points): 2.0 min on 16 vCPUs (Intel Xeon).", "Our DFT code, r²SCAN DFPT Γ-point phonons, permittivity and Born charges with their ground state (8 atoms, 126 k-points, 840-point k-mesh for the density and further k-points of its own for the field's response): 11 min on 16 vCPUs (AMD EPYC).", "pydefect, finite-size charge corrections, 22 runs: 2 to 3 s each on 4 vCPUs, summing to 45 s.", "Its runs, timed or not, include those on the perfect crystal, and the semilocal search for the defect's structures."]}}